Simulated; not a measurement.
{"formula": "CuCrW2O8", "space_group": "C2/c", "property": "orbital make-up of the electronic states", "method": {"name": "r²SCAN+U (U = 1 eV on Cr and 3 eV on W), with Löwdin's projections of the states", "program": "our DFT code", "known_error": "In our tests on eleven compounds of Cr to Ni, VASP's U, which acts on other orbitals than our DFT code's, gave the d states 1 to 9 points more of the valence edge, in one made the lowest empty state another band's, and moved the d states' centre up by up to 0.4 eV and the anion's p down by up to 0.6 in the five where those were compared, while another choice of orbitals often changes a share by 10 to 60% of itself."}, "notes": ["Our DFT code projects the states on free atoms' orbitals, made orthogonal by Löwdin's method, and our own script averages over energy, so counts and shares are approximate.", "A shell's centre is the mean energy of the middle 80% of its filled states, over all its element's atoms, and its marks are the means around their 10% and 90% points. Its count includes its share of the bonds, so a formally empty shell has one too.", "What a shell has below the lowest energy that is counted, as in the 2s bands of N, O and F, is left out, so its count can be short.", "Energies are from the valence-band top, and states are counted down to −12 eV. A shell may have gaps between its marks, so its centre is a mean and needn't be a level. Weight in a distant band can pull a mark far out, and the centre too.", "The U lowers the filled states of the shell that it acts on and raises the empty ones, so these figures depend on its size.", "The shares of the highest filled and the lowest empty state are means over any states that are degenerate with them. Those within 0.3 eV can differ, since a flatter band nearby can outweigh that state.", "The rest of the states lies in shells that aren't named, such as most elements' outer s, or in no orbital, as between the atoms. Most metals' empty p shells aren't projected on, so their neighbours' counts and shares take in part of that weight.", "These states are calculated without spin–orbit coupling, which would split W 5d.", "The remaining notes are on the crystal's structure and ground state.", "r²SCAN binds monovalent Cu in oxides too weakly against divalent Cu and the metal, by about 0.1 eV for each Cu atom in our test against measurement. So it makes Cu₂O unstable against CuO and Cu, though the real one is stable.", "In our tests on oxides, the gap in r²SCAN with a U missed measured ones by 0.5 eV on average, and was about as often too wide as too narrow.", "r²SCAN+U can choose the wrong magnetic order, or give one to a crystal that really has none."], "values": {"filled_shells": {"Cu 3d": {"electrons_per_atom": 9.6, "centre_eV": -0.82, "lower_mark_eV": -2.8, "upper_mark_eV": -0.2}, "Cr 3d": {"electrons_per_atom": 4.0, "centre_eV": -3.98, "lower_mark_eV": -7.3, "upper_mark_eV": -2.1}, "W 5d": {"electrons_per_atom": 3.0, "centre_eV": -6.57, "lower_mark_eV": -8.2, "upper_mark_eV": -2.7}, "O 2p": {"electrons_per_atom": 4.9, "centre_eV": -5.29, "lower_mark_eV": -7.8, "upper_mark_eV": -3.1}}, "shares_within_0.3_eV_of_the_valence_band_top_percent": {"Cu 3d": 76, "O 2p": 14, "W 5d": 6, "Cr 3d": 1, "the rest": 3}, "shares_within_0.3_eV_of_the_conduction_band_bottom_percent": {"W 5d": 42, "Cr 3d": 31, "O 2p": 14, "Cu 3d": 4, "the rest": 8}, "shares_of_the_highest_filled_state_percent": {"Cu 3d": 77, "O 2p": 19, "W 5d": 1, "the rest": 2}, "shares_of_the_lowest_empty_state_percent": {"W 5d": 54, "Cr 3d": 24, "O 2p": 12, "Cu 3d": 3, "the rest": 7}}, "structure": {"cell": {"a": 9.244, "b": 11.368, "c": 4.923, "beta": 90.31}, "sites": [["Cu", "4e", 0, 0.1596, 0.25], ["Cr", "4e", 0, 0.6747, 0.25], ["W", "8f", 0.2489, 0.4106, 0.2572], ["O", "8f", 0.1178, 0.3189, 0.0846], ["O", "8f", 0.1228, 0.1947, 0.6076], ["O", "8f", 0.1354, 0.44, 0.5807], ["O", "8f", 0.145, 0.0486, 0.0563]], "relaxed_in": "r²SCAN+U (U = 1 eV on Cr and 3 eV on W)", "starting_structure": "a calculated one from the Alexandria database"}, "ground_state": {"method": "r²SCAN+U", "program": "our DFT code", "energy_above_hull_meV_per_atom": 28, "magnetic_order": "antiferromagnetic"}, "run_times": {"this_property": ["Our DFT code, r²SCAN+U single point with density of states (24 atoms, 96 k-points, 704-point k-mesh for the density of states, spin-polarised): 3.9 min on 16 vCPUs (AMD EPYC)."]}}